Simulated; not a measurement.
{"formula": "Hf3NiPd3As4", "space_group": "Pm", "property": "relaxed structure and formation energy", "method": {"name": "r²SCAN", "program": "dft", "known_error": "On compounds other than oxides and halides in our tests, it missed measured formation enthalpies by 0.06 eV per atom and volumes by 1.6% on average. Its competing phases and elements may have used any of our builds. Put on one zero, their energies agreed within 0.13 meV per atom in nine of ten, but about one magnetic run in fifty ended in another state."}, "notes": ["A learned potential took the relaxation's first steps, and DFT finished it. No distortion of lower symmetry was looked for, except any that an order of spins or orbitals brings, so the crystal may be unstable against one.", "The values with spin–orbit coupling rest on a further run, with no atom moved. All the others leave it out.", "The hull is built from a list of measured and predicted phases of these elements, in the same method. Most of those were relaxed by a learned potential and then loosely by DFT, which in a few left the potential's cell as it was.", "In our tests the cohesive energies of 22 transition metals missed by 0.4 eV per atom on average, and a compound carries its elements' errors in proportion.", "The states at the Fermi level are averaged over about 0.1 eV.", "A label such as Hf1 counts that element's sites, in the structure's order.", "Our list of phases has no other structure of this formula, so none was compared."], "structure": {"cell": {"a": 6.579, "b": 3.871, "c": 7.511, "beta": 90.22}, "sites": [["Hf", "1a", 0, 0, 0], ["Hf", "1a", 0.4883, 0, 0.8645], ["Hf", "1b", 0.5657, 0.5, 0.4825], ["Ni", "1a", 0.4059, 0, 0.2324], ["Pd", "1a", 0.8964, 0, 0.6154], ["Pd", "1b", 0.1918, 0.5, 0.7449], ["Pd", "1b", 0.6571, 0.5, 0.1147], ["As", "1a", 0.2868, 0, 0.5338], ["As", "1a", 0.7989, 0, 0.2998], ["As", "1b", 0.2661, 0.5, 0.0875], ["As", "1b", 0.7792, 0.5, 0.8015]], "relaxed_in": "r²SCAN", "before_relaxation": {"source": "a calculated one from the Open Quantum Materials Database", "space_group": "Pm", "cell": {"a": 6.59, "b": 3.898, "c": 7.585, "beta": 90.06}, "sites": [["Hf", "1a", 0, 0, 0], ["Hf", "1a", 0.4884, 0, 0.865], ["Hf", "1b", 0.5655, 0.5, 0.4858], ["Ni", "1a", 0.4063, 0, 0.2348], ["Pd", "1a", 0.893, 0, 0.6171], ["Pd", "1b", 0.192, 0.5, 0.7457], ["Pd", "1b", 0.6591, 0.5, 0.1178], ["As", "1a", 0.2839, 0, 0.5349], ["As", "1a", 0.8022, 0, 0.3017], ["As", "1b", 0.2661, 0.5, 0.0886], ["As", "1b", 0.7798, 0.5, 0.804]]}}, "values": {"formation_energy_eV_per_atom": -0.824, "energy_above_hull_meV_per_atom": 13, "cohesive_energy_eV_per_atom": 5.14, "band_gap_eV": 0.0, "states_at_fermi_level_per_eV_per_atom": 0.1, "unenhanced_sommerfeld_coefficient_mJ_per_K2_per_mol_of_atoms": 0.24, "density_g_per_cm3": 10.53, "volume_Å3_per_atom": 17.39, "magnetic_order": "none", "formation_energy_with_spin_orbit_eV_per_atom": -0.821, "band_gap_with_spin_orbit_eV": 0.0, "states_at_fermi_level_with_spin_orbit_per_eV_per_atom": 0.1, "dimensions_of_bonding": 3, "is_polar": true, "nearest_neighbours_Å": {"Ni–As": 2.4, "Pd–As": 2.45, "Hf–As": 2.62}, "neighbours": {"Hf1": "5 As (1 at 2.62, 2 at 2.69 and 2 at 2.84 Å), 5 Pd (1 at 2.97, 2 at 3.01 and 2 at 3.10 Å), 1 Ni at 3.18 Å and 2 Hf at 3.37 and 3.51 Å", "Hf2": "5 As (2 at 2.76, 1 at 2.81 and 2 at 2.95 Å), 1 Ni at 2.82 Å, 5 Pd (2 at 2.89, 2 at 2.91 and 1 at 3.28 Å) and 4 Hf (1 at 3.37, 2 at 3.50 and 1 at 3.51 Å)", "Hf3": "5 As (2 at 2.70, 1 at 2.77 and 2 at 2.83 Å), 4 Pd (1 at 2.83, 2 at 3.08 and 1 at 3.16 Å), 2 Ni at 2.89 Å and 2 Hf at 3.50 Å [1 more As at 3.56 Å]", "Ni": "4 As (3 at 2.40 and 1 at 2.63 Å), 2 Pd at 2.70 Å and 4 Hf (1 at 2.82, 2 at 2.89 and 1 at 3.18 Å) [NiAs₄ tetrahedron, angles 98 to 117°]", "Pd1": "4 As (1 at 2.45, 2 at 2.51 and 1 at 2.64 Å), 2 Pd at 2.91 Å and 4 Hf (1 at 2.97, 2 at 3.08 and 1 at 3.28 Å) [PdAs₄ tetrahedron, angles 92 to 117°]", "Pd2": "4 As (2 at 2.58, 1 at 2.62 and 1 at 2.75 Å), 5 Hf (2 at 2.89, 2 at 3.01 and 1 at 3.16 Å) and 2 Pd at 2.91 Å", "Pd3": "4 As (1 at 2.49, 2 at 2.56 and 1 at 2.58 Å), 2 Ni at 2.70 Å and 5 Hf (1 at 2.83, 2 at 2.91 and 2 at 3.10 Å) [PdAs₄ tetrahedron, angles 98 to 114°]", "As1": "1 Ni at 2.40 Å, 3 Pd (2 at 2.58 and 1 at 2.64 Å) and 3 Hf (2 at 2.70 and 1 at 2.81 Å)", "As2": "3 Pd (1 at 2.45 and 2 at 2.56 Å), 3 Hf (1 at 2.62 and 2 at 2.83 Å) and 1 Ni at 2.63 Å", "As3": "2 Ni at 2.40 Å, 2 Pd at 2.58 and 2.62 Å and 4 Hf (2 at 2.69 and 2 at 2.95 Å)", "As4": "4 Pd (1 at 2.49, 2 at 2.51 and 1 at 2.75 Å) and 5 Hf (2 at 2.76, 1 at 2.77 and 2 at 2.84 Å)"}, "shortest_distances_of_other_pairs_Å": {"Ni–Ni": 3.87}, "lowest_mixture_of_other_formulas": [{"formula": "Hf3Pd4As4", "space_group": "Pm", "share_of_atoms": 0.645, "formation_energy_eV_per_atom": -0.847, "structure_is_from": "OQMD"}, {"formula": "Hf3Ni3As4", "space_group": "I-43d", "share_of_atoms": 0.299, "formation_energy_eV_per_atom": -0.851, "structure_is_from": "Alexandria"}, {"formula": "HfPd5As", "space_group": "P4/mmm", "share_of_atoms": 0.05, "formation_energy_eV_per_atom": -0.684, "structure_is_from": "Alexandria"}, {"formula": "NiPd2As2", "space_group": "Ibam", "share_of_atoms": 0.006, "formation_energy_eV_per_atom": -0.381, "structure_is_by_analogy": true}], "energy_above_that_mixture_meV_per_atom": 13}, "notes_on_the_results": {"notes": ["Through its 5 As, Hf1 shares edges with 4 Hf, 1 Ni and 5 Pd, and corners with 8 Hf (Hf–As–Hf 131 to 138°), 3 Ni and 5 Pd. Through its 5 As, Hf2 shares edges with 6 Hf, 1 Ni and 5 Pd, and corners with 4 Hf (Hf–As–Hf 131 to 138°), 3 Ni and 5 Pd. Through its 5 As, Hf3 shares edges with 4 Hf, 2 Ni and 4 Pd, and corners with 4 Hf (Hf–As–Hf 134 to 135°) and 8 Pd. Through its 4 As, Ni shares edges with 4 Hf and 2 Pd, and corners with 6 Hf, 2 Ni (Ni–As–Ni 107°) and 6 Pd. Through its 4 As, Pd1 shares edges with 4 Hf and 2 Pd, and corners with 8 Hf, 2 Ni and 6 Pd (Pd–As–Pd 101 to 129°). Through its 4 As, Pd2 shares edges with 5 Hf and 2 Pd, and corners with 5 Hf, 4 Ni and 4 Pd (Pd–As–Pd 97 to 118°). Through its 4 As, Pd3 shares edges with 5 Hf and 2 Ni, and corners with 5 Hf and 8 Pd (Pd–As–Pd 98 to 129°).", "The formation energy is relative to hcp Hf, ferromagnetic fcc Ni, fcc Pd (ferromagnetic in r²SCAN, unlike the real metal; the moments lower that metal by about 10 meV per Pd atom) and black As (not its usual form).", "No lower state came from starting with parallel or opposed spins.", "It has no gap, as the valence and conduction bands overlap, by at least 0.22 eV.", "With spin–orbit coupling it has no gap, as the valence and conduction bands overlap by at least 0.20 eV. Without it there is none, as they overlap by at least 0.22 eV. The two overlaps come from different k-points, so a change in them needn't all be the coupling's."]}, "run_times": {"relaxation_and_ground_state": ["The learned potential PET-OMat, first guess at the structure, which DFT may not use (11 atoms): 9 s on 4 vCPUs (AMD EPYC).", "r²SCAN single point, 5 runs (11 atoms): from 20 s (168 k-points, light settings) to 30 s (180 k-points, light settings) on 4 vCPUs (AMD EPYC), summing to 2.1 min.", "r²SCAN single point, 8 runs: from 12 s (11 atoms, 168 k-points, spin-polarised, light settings) to 45 s (22 atoms, 96 k-points, spin-polarised, light settings) on 16 vCPUs (AMD EPYC), summing to 4.1 min.", "r²SCAN relaxation (11 atoms, 210 k-points, 6 steps): 28 s on 16 vCPUs (AMD EPYC).", "r²SCAN single point with band energies, 3 runs (11 atoms, 240 k-points): from 28 s (bands at 59 k-points) to 72 s (bands at 1,081 k-points) on 16 vCPUs (AMD EPYC), summing to 2.3 min.", "r²SCAN single point with band energies (11 atoms, 240 k-points, bands at 15 k-points): 35 s on 4 vCPUs (AMD EPYC).", "r²SCAN single point with density of states (11 atoms, 96 k-points, 768-point k-mesh for the density of states): 27 s on 16 vCPUs (AMD EPYC).", "r²SCAN+SOC single point with density of states (11 atoms, 96 k-points, 768-point k-mesh for the density of states): 1.7 min on 16 vCPUs (AMD EPYC).", "r²SCAN+SOC single point with band energies (11 atoms, 96 k-points, bands at 15 k-points): 37 s on 16 vCPUs (AMD EPYC).", "Together these used 2.8 vCPU-hours."]}}